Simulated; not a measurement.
{"formula": "Cu2ZrSeS2", "space_group": "C2/m", "property": "Seebeck coefficient against doping and temperature", "of": {"carriers": "holes"}, "method": {"name": "Boltzmann equation at a constant relaxation time, on HSE06's bands with spin–orbit coupling, as our own script fitted them to its levels and r²SCAN's", "program": "The DFT code and BoltzTraP2 26.3.1", "known_error": "In our tests on 16 doped crystals with gaps under 1 eV in r²SCAN, it missed 66 measured coefficients by 20 μV/K in the median, and nine in ten by under 70. Our checks add no k-points between the lines that a note describes, so a value can occasionally be off by several times what they show, above all where many bands cross near an edge, as in a supercell."}, "notes": ["Each mass is that of one parabolic band with as many holes and the same conductivity or Seebeck coefficient.", "The values without an axis are for grains of all orientations side by side. In so low a symmetry the axes are the conductivity's principal ones, which are found anew at each doping and temperature.", "While one sign of carrier conducts, the coefficient depends on how the relaxation time changes with energy, and not on its length. The second set of values has scattering in proportion to the density of states, which in doped crystals missed measurements by more, nearly always falling short, and sometimes had the wrong sign.", "Doping only moves the Fermi level in the static crystal's bands, which is crude at 10²¹ per cm³. Phonon drag and polarons are left out, and whether the crystal can be so doped or so heated isn't calculated.", "The remaining notes are on the crystal's structure and ground state.", "r²SCAN puts Cu's and Ag's filled d levels too high, so such a compound's gap is typically 0.6 to 1.1 eV too narrow, and can close."], "caution": "Some of these results are doubtful; see the notes after them.", "structure": {"cell": {"a": 18.874, "b": 3.809, "c": 6.8, "beta": 98.13}, "sites": [["Cu", "4i", 0.0443, 0, 0.1711], ["Cu", "4i", 0.2931, 0, 0.5617], ["Zr", "4i", 0.3563, 0, 0.9635], ["Se", "4i", 0.2463, 0, 0.2177], ["S", "4i", 0.0801, 0, 0.8468], ["S", "4i", 0.4136, 0, 0.6633]], "relaxed_in": "r²SCAN", "starting_structure": "a calculated one from the Open Quantum Materials Database"}, "values": {"net_doping_per_cm3": [1e+18, 1e+19, 1e+20, 1e+21], "seebeck_coefficient_microvolt_per_K": {"300 K": [438, 245, 97, 56], "600 K": [561, 366, 196, 94], "900 K": [645, 452, 268, 125]}, "seebeck_coefficient_with_scattering_by_density_of_states_microvolt_per_K": {"300 K": [383, 190, 29, 24], "600 K": [472, 275, 96, 34], "900 K": [536, 342, 156, 46]}, "seebeck_coefficient_by_axis_microvolt_per_K": {"best conducting": {"300 K": [436, 242, 87, 56], "600 K": [542, 346, 172, 88], "900 K": [621, 429, 245, 125]}, "second": {"300 K": [448, 257, 127, 48], "600 K": [605, 410, 240, 91], "900 K": [682, 486, 295, 116]}, "third": {"300 K": [435, 242, 95, 78], "600 K": [572, 378, 213, 120], "900 K": [669, 478, 296, 149]}}, "conductivity_over_relaxation_time_1e18_per_ohm_m_s": {"300 K": [0.054, 0.53, 4.3, 29], "600 K": [0.042, 0.42, 3.7, 28], "900 K": [0.035, 0.35, 3.3, 26]}, "conductivity_over_relaxation_time_by_axis_1e18_per_ohm_m_s": {"best conducting": {"300 K": [0.11, 1.1, 8.7, 38], "600 K": [0.082, 0.8, 6.8, 38], "900 K": [0.06, 0.6, 5.4, 37]}, "second": {"300 K": [0.033, 0.32, 3.0, 37], "600 K": [0.032, 0.32, 3.2, 35], "900 K": [0.032, 0.32, 3.2, 31]}, "third": {"300 K": [0.017, 0.17, 1.3, 11], "600 K": [0.014, 0.14, 1.2, 12], "900 K": [0.012, 0.12, 1.2, 11]}}, "undoped_seebeck_coefficient_microvolt_per_K": {"600 K": 96, "900 K": 38}, "undoped_seebeck_coefficient_with_scattering_by_density_of_states_microvolt_per_K": {"600 K": 284, "900 K": 84}, "undoped_seebeck_coefficient_by_axis_microvolt_per_K": {"best conducting": {"600 K": 51, "900 K": -72}, "second": {"600 K": 300, "900 K": 345}, "third": {"600 K": 18, "900 K": 56}}, "undoped_conductivity_over_relaxation_time_1e18_per_ohm_m_s": {"600 K": 3.2e-05, "900 K": 0.0032}, "undoped_conductivity_over_relaxation_time_by_axis_1e18_per_ohm_m_s": {"best conducting": {"600 K": 6.3e-05, "900 K": 0.0061}, "second": {"600 K": 1.9e-05, "900 K": 0.0021}, "third": {"600 K": 1.4e-05, "900 K": 0.0013}}, "undoped_carriers_of_each_sign_per_cm3": {"600 K": 410000000000000.0, "900 K": 4.7e+16}, "fermi_level_below_the_valence_band_top_eV": {"300 K": [-0.07, 0.0, 0.1, 0.3], "600 K": [-0.2, -0.08, 0.06, 0.28], "900 K": [-0.37, -0.19, 0.0, 0.26]}, "conductivity_mass_in_electron_masses": {"300 K": [0.52, 0.53, 0.65, 0.98], "600 K": [0.66, 0.67, 0.75, 1.0], "900 K": [0.81, 0.82, 0.86, 1.1]}, "seebeck_mass_in_electron_masses": {"300 K": [0.65, 0.65, 0.75, 1.9], "600 K": [0.85, 0.86, 1.0, 1.7], "900 K": [1.1, 1.1, 1.2, 1.6]}, "highest_power_factor_over_relaxation_time_1e10_W_per_m_K2_s": {"300 K": 8.9, "600 K": 25, "900 K": 41}, "doping_at_that_power_factor_per_cm3": {"300 K": 1e+21, "600 K": 9e+20, "900 K": 9e+20}, "seebeck_coefficient_at_that_power_factor_microvolt_per_K": {"300 K": 56, "600 K": 99, "900 K": 132}, "with_a_coefficient_of_at_least_100_microvolt_per_K": {"highest_power_factor_over_relaxation_time_1e10_W_per_m_K2_s": {"300 K": null, "600 K": 25}, "doping_at_that_power_factor_per_cm3": {"300 K": null, "600 K": 9e+20}, "seebeck_coefficient_at_that_power_factor_microvolt_per_K": {"300 K": null, "600 K": 100}}, "gap_of_these_bands_eV": 1.23}, "ground_state": {"method": "r²SCAN", "program": "dft", "energy_above_hull_meV_per_atom": 2, "magnetic_order": "none"}, "notes_on_the_results": {"notes": ["The bands are r²SCAN's, corrected by a fit to HSE06's own levels at 51 k-points. Near the edges the fit misses a point that is left out of it by about 15 meV, on average.", "The bands have a gap of 1.23 eV, against a gap of 0.67 eV in r²SCAN with spin–orbit coupling.", "Within 0.3 eV of their top, the valence bands have maxima at Γ (one valley) and at a point near k = (0.63, 0, −0.13) (one valley, 0.28 eV lower). Here k is in the reciprocal axes of the conventional cell. Valleys with a barrier of under 15 meV between them count as one. Where two bands cross, the interpolation can make the crossing look like a valley.", "The sums count the calculated bands' states within 1.2 eV of the band edges, with BoltzTraP2's limit on the Fermi function's argument (fd._FD_XMAX) set to 60. For the second set, our script finds the mean squared velocity at each energy in bins of 0.005 meV, on up to eight randomly shifted k-meshes.", "BoltzTraP2 interpolated the bands from 979 k-points that symmetry leaves distinct, and misses further points near the edges by about 3 meV. The crystal's lattice planes lie up to 9.3 Å apart, so each k-point near a band edge was put on a line of 16 across the zone, at right angles to those planes. As a check, the sums were repeated with lines of half as many, and with a Fourier series that is smoother from one line to the next, each time with other random shifts. That changes the given tables of Seebeck coefficients and conductivities by 3% or less, with a coefficient's size taken as at least 86 μV/K and at most 500. Any that it changes by over 5%, or doesn't give, is null, as is an axis's coefficient wherever its conductivity is. So is any mass or power factor that rests on one, or itself changes by over 10%, or whose best doping isn't settled.", "The undoped values hang on the gap, and the coefficient above all on the assumption that electrons and holes have the same relaxation time. At 600 and 900 K they hold only for a perfect crystal, since a real one's defects can outnumber so few carriers. At 300 K so few carriers cross the gap that they aren't given.", "The highest power factor is sought among the dopings of 10¹⁷ to 10²¹ per cm³ that give the coefficient the carriers' own sign, and leave the Fermi level within 0.5 eV of the gap. At 300 K it is still rising at one of those limits. At 300 and 600 K its coefficient is under 100 μV/K in size, so the carriers' own conduction of heat would leave a poor thermoelectric."]}, "run_times": {"this_property": ["r²SCAN+SOC single point with band energies, 6 runs (12 atoms, 100 k-points): from 27 s (bands at 9 k-points) to 72 s (bands at 91 k-points) on 16 vCPUs (Intel Xeon), summing to 4.6 min.", "Gaussian-process model of a hybrid's correction to the bands, 4 runs: 1 s each on 4 vCPUs (AMD EPYC), summing to 4 s.", "HSE06+SOC single point with band energies, 4 runs (12 atoms, 25 k-points, light settings): from 90 s (bands at 12 k-points) to 2.0 min (bands at 9 k-points) on 32 vCPUs (Intel Xeon), summing to 7.2 min.", "r²SCAN+SOC single point with band energies, 8 runs (12 atoms, 100 k-points, bands at 91 k-points): 47 s to 1.7 min each on 16 vCPUs (Intel Xeon), summing to 11 min.", "BoltzTraP2, band interpolation and Boltzmann transport, 3 runs (12 atoms, 9 bands): from 19 s (499 irreducible k-points) to 27 s (979 irreducible k-points) on 4 vCPUs (AMD EPYC), summing to 68 s.", "BoltzTraP2, band interpolation and search for valleys (12 atoms, 9 bands, 257 irreducible k-points): 5 s on 4 vCPUs (AMD EPYC).", "Together these used 8.2 vCPU-hours."]}}